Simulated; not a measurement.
{"formula": "Ti5Ga3O", "space_group": "P6_3/mcm", "property": "electron–phonon coupling and superconductivity", "method": {"name": "An attempt at harmonic phonons and their coupling to the electrons by linear response in r²SCAN, without spin–orbit coupling, and then at the isotropic Eliashberg equations, with an assumed μ* of 0.13, the conventional value (arXiv:cond-mat/9604124), which we take at the phonons' root mean square energy", "program": "dft", "known_error": "In our tests on 39 superconductors it gave 0.3 to 5.5 times the measured transition temperature, and typically 1.3 times, on 20 its λ was typically 1.5 times the value inferred from experiment, and a few metals that hardly superconduct, or don't, got transitions of up to 12 K."}, "notes": ["Spin fluctuations are left out, and if they are strong here they would lower the transition, or remove it."], "caution": "Some of these results are doubtful; see the notes after them.", "structure": {"cell": {"a": 7.536, "c": 5.278}, "sites": [["Ti", "4d", "1/3", "2/3", 0], ["Ti", "6g", 0.2307, 0, 0.25], ["Ga", "6g", 0.5961, 0, 0.25], ["O", "2b", 0, 0, 0]], "relaxed_in": "r²SCAN", "starting_structure": "a calculated one from the Open Quantum Materials Database"}, "values": {"electron_phonon_coupling_lambda": null, "superconducting_temperature_K": null}, "ground_state": {"method": "r²SCAN", "program": "dft", "energy_above_hull_meV_per_atom": 0, "magnetic_order": "antiferromagnetic", "kind_of_order_is_decided_in_this_method": false}, "notes_on_the_results": {"notes": ["No value is given. The ground state has moments, which a run in PBEsol didn't keep, and this calculation is of the crystal without them.", "The run's numbers follow all the same. They may be far off.", "The DFT code relaxed the crystal again in r²SCAN, where its volume is 0.1% smaller. Linear response gave its harmonic phonons and their coupling to the electrons, on a mesh that stands for a supercell 15 Å wide. The electrons' smearing of 0.4 eV, with which the phonons were calculated, can hide a weak charge-density wave. For the sums over the Fermi surface, the phonons and their coupling were interpolated onto a much denser mesh.", "Coupling: λ = 0.67, with 0.64 states per eV per atom at r²SCAN's Fermi level. The phonons that couple have a logarithmic mean of 16.3 meV and a root mean square of 22.1 meV, so λ⟨ω²⟩ = 328 meV². That product goes inversely as the mass of the atoms that move, so it weighs light atoms most, and compares the strength of scattering only between crystals of like masses. The highest phonon is 61.5 meV.", "Phonons under 15.6 meV give half of λ. By wavevector, the 36% of the zone that couples most strongly gives half. The three lowest of the 54 branches give 31%. By the atoms that move, Ti gives 0.32, Ga gives 0.31 and O gives 0.03.", "Transition: the isotropic Eliashberg equations give 3.9 K with an assumed repulsion of μ* = 0.13 at the phonons' root mean square energy, 5.4 K with 0.10 and 2.7 K with 0.16. McMillan's formula gives 4.4 K, and Allen and Dynes's 4.6 K.", "The anisotropic equations, which let the gap vary over the Fermi surface as it can in a clean crystal, and follow the density of states away from the Fermi level, give 4.1 K. At a quarter of that temperature, the middle 90% of the states at the Fermi level have gaps of 0.44 to 0.71 meV, a spread of 44% of their mean.", "The coupling makes the electrons 1 + λ = 1.67 times as heavy, and with that their heat capacity over the temperature is γ = 22.59 mJ/(mol K²) per formula unit. The bands alone give a plasma energy of E = 2.2 eV and a Fermi speed of v = 0.20 × 10⁶ m/s, in the mean over directions. Without defects, the London penetration depth is then ħc√(1 + λ)/E = 117 nm. Mitrović's fit gives a superconducting gap of Δ = 0.606 meV for the isotropic transition, and so a coherence length of ħv/(πΔ(1 + λ)) = 42 nm.", "With an eighth of the points on the mesh for the Fermi surface, λ comes out 2% lower, and the transition 0.2 K lower. The full mesh's density of states is within 3% of the converged one. The phonons' own mesh wasn't refined. At q = (0, 0, 0.5) and q = (0.5, 0, 0.5) in the reciprocal axes of the cell that is given, where a distortion would double the primitive cell, the phonons are merely interpolated, so an instability there could be missed.", "The remaining notes are on the crystal's structure and ground state.", "The magnetic order is undecided, since the lowest states are too close to rank with confidence. DFT often gives a metal weak moments that the real one lacks, so this one's may not be real."]}, "run_times": {"this_property": ["r²SCAN single point, 2 runs (18 atoms): 8 s (45 k-points) and 35 s (490 k-points) on 4 vCPUs (Intel Xeon 6975P-C).", "r²SCAN relaxation (18 atoms, 175 k-points, 4 steps): 26 s on 4 vCPUs (Intel Xeon Platinum 8488C).", "r²SCAN DFPT electron–phonon coupling with its ground state, Boltzmann resistivity and Eliashberg equations (18 atoms, 96 k-points, 12-point q-mesh, 2,592-point fine k- and q-mesh): 20 min on 60 vCPUs (Intel Xeon).", "Together these used 20 vCPU-hours."]}}